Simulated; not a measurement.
{"formula": "K5AuP2", "space_group": "P6_3/mmc", "property": "surface energy and band edges", "of": {"face": "(0 0 0 1)", "termination": "K, with P at 1.36 Å beneath it as cut"}, "method": {"name": "r²SCAN+rVV10 on a slab, with HSE06 for the band edges that are marked so", "program": "dft", "known_error": "In our tests on ten faces, ionisation energies were on average 0.4 eV off in HSE06 and 0.8 in r²SCAN, and up to 1.1 and 1.7 too low (MgO), and seven faces' affinities 0.3 and 0.4 eV off on average, and up to 0.9 and 1.2; the surface energy is untested."}, "notes": ["The cut breaks 7.4 K–P (3.19 Å) bonds per nm², besides 11.1 K–K (3.71 Å) contacts, for the two new faces together.", "The slab is bare and stoichiometric. A learned potential (PET-OMat) chose its cut and starting positions, from which r²SCAN+rVV10 relaxed it, with its middle held. A reconstruction may have been missed.", "The values leave out spin–orbit coupling."], "caution": "Some of these results are doubtful; see the notes after them.", "structure": {"cell": {"a": 5.597, "c": 18.645}, "sites": [["K", "2c", "1/3", "2/3", 0.25], ["K", "4e", 0, 0, 0.1466], ["K", "4f", "1/3", "2/3", 0.049], ["Au", "2d", "1/3", "2/3", 0.75], ["P", "4f", "1/3", "2/3", 0.6221]], "relaxed_in": "r²SCAN+rVV10", "starting_structure": "a measured one from the Crystallography Open Database", "slab": {"atoms": 32, "thickness_A": 37.3, "surface_cell": {"a": 5.6, "b": 5.6, "gamma": 120.0}}}, "values": {"surface_energy_J_per_m2": 0.29, "ionisation_energy_eV": 1.85, "electron_affinity_eV": 1.01, "ionisation_energy_hse06_eV": 2.07, "electron_affinity_hse06_eV": 0.84, "gap_at_face_eV": 0.84, "tensile_surface_stress_averaged_over_directions_N_per_m": 0.5, "outer_atoms_move_out_from_slab_middle_A": {"K": -0.06}}, "ground_state": {"method": "r²SCAN+rVV10", "program": "dft", "energy_above_hull_meV_per_atom": 0, "magnetic_order": "none"}, "notes_on_the_results": {"notes": ["Those differ slightly, which adds to the error of any difference between the runs, and can by itself fail a check.", "The remaining notes are on the crystal's structure and ground state.", "At its size, the gap in r²SCAN+rVV10 is typically 20 to 40% too narrow, by our tests, and can be under half the real one."]}, "run_times": {"this_property": ["The learned potential PET-OMat, first guess at the structure, which DFT may not use (16 atoms): 9 s on 4 vCPUs (AMD EPYC).", "The learned potential PET-OMat, screening and relaxations of candidate slabs, 4 runs: from 94 s (at most 128 atoms, 1 face) to 10 min (at most 128 atoms, 13 faces) on 16 vCPUs (AMD EPYC), summing to 17 min.", "r²SCAN+rVV10 relaxation in a fixed cell, 7 runs (cell with vacuum): from 10 s (32 atoms, 16 k-points, 2 steps) to 2.8 min (80 atoms, 14 k-points, 5 steps) on 16 vCPUs (AMD EPYC), summing to 8.8 min.", "r²SCAN+rVV10 single point, 4 runs (16 atoms): from 10 s (9 k-points, cell with vacuum) to 29 s (84 k-points) on 4 vCPUs (AMD EPYC), summing to 66 s.", "r²SCAN+rVV10 single point, 5 runs: from 13 s (48 atoms, 3 k-points, cell with vacuum) to 1.8 min (80 atoms, 12 k-points, cell with vacuum) on 16 vCPUs (AMD EPYC), summing to 4.3 min.", "r²SCAN+rVV10 single point with band energies, 2 runs (cell with vacuum): 22 s (32 atoms, 36 k-points, bands at 12 k-points) and 2.8 min (80 atoms, 12 k-points, bands at 13 k-points) on 16 vCPUs (AMD EPYC).", "r²SCAN+rVV10 single point with band energies, 2 runs (16 atoms, bands at 1 k-point): 11 s (50 k-points) and 11 s (54 k-points) on 4 vCPUs (AMD EPYC).", "HSE06 single point with band energies (16 atoms, 50 k-points, bands at 1 k-point): 24 s on 32 vCPUs (AMD EPYC).", "HSE06 single point, 3 runs (cell with vacuum): from 15 s (16 atoms, 9 k-points) to 8.5 min (48 atoms, 8 k-points) on 16 vCPUs (AMD EPYC), summing to 11 min.", "r²SCAN+rVV10 single point, 2 runs (48 atoms, cell with vacuum): 2.2 min (8 k-points) and 4.6 min (30 k-points) on 16 vCPUs (AMD EPYC).", "r²SCAN+rVV10 single point (80 atoms, 30 k-points, cell with vacuum): 6.2 min on 32 vCPUs (AMD EPYC).", "r²SCAN+rVV10 single point with band energies (80 atoms, 30 k-points, bands at 12 k-points, cell with vacuum): 9.4 min on 32 vCPUs (AMD EPYC).", "Together these used 22 vCPU-hours.", "These runs were for 3 cuts of its faces together."]}}